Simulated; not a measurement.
{"formula": "ZnSb", "space_group": "Pbca", "property": "the elastic constants, and the bulk, shear and Young's moduli", "method": {"name": "small strains, starting from the crystal as relaxed in optB86b-vdW", "program": "VASP 6.6.1", "run_in": "optB86b-vdW", "as_run": ["VASP strained the relaxed crystal, in optB86b-vdW."], "in_general": "The cell is strained slightly along each independent direction, its atoms are relaxed, and the elastic constants are read from the stresses, in the ground state's own method and magnetic order. The moduli are Hill's means for a dense polycrystal at 0 K. They say how a perfect crystal gives at first, and nothing of when it yields or breaks. Our DFT code, VASP or ABINIT gives the forces and stresses, and our own scripts fit the constants to them. Outside our DFT code they also relax the atoms, and they correct VASP's stress for its cutoff."}, "notes": ["VASP strained the relaxed crystal, in optB86b-vdW."], "structure": {"cell": {"a": 6.242, "b": 7.752, "c": 8.129}, "sites": [["Zn", "8c", 0.0424, 0.1068, 0.1271], ["Sb", "8c", 0.142, 0.584, 0.89]], "relaxed_in": "optB86b-vdW", "starting_structure": "a measured one from the Crystallography Open Database"}, "values": {"bulk_modulus_in_GPa": 51, "shear_modulus_in_GPa": 29, "Young's_modulus_in_GPa": 74}, "notes_on_the_results": {"notes": ["Elastic constants in GPa (atoms relaxed under strains of about 1%, x along a and y in the plane of a and b): C₁₁ = 86.2, C₁₂ = 32.1, C₁₃ = 32.3, C₂₂ = 98.1, C₂₃ = 28.8, C₃₃ = 90.1, C₄₄ = 19.0, C₅₅ = 40.9, C₆₆ = 31.5.", "A polycrystal, by Hill's mean: bulk modulus 51.2 GPa, shear modulus 29.4 GPa, Young's modulus 74.0 GPa, Poisson's ratio 0.26."]}, "run_times": {"this_calculation": ["The learned potential PET-OMat, finite-difference Hessian to precondition DFT's relaxation, 6 runs (16 atoms): 11 to 12 s each on 4 vCPUs (AMD EPYC), summing to 68 s.", "VASP, optB86b-vdW relaxation in a fixed cell for the elastic constants, 6 runs (16 atoms, 504 k-points): from 26 min (4 steps) to 92 min (7 steps) on 32 vCPUs, summing to 4.0 h.", "Together these used 129 vCPU-hours."]}}